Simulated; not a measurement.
{"material": "amorphous Ga₂₄Se₇₆", "nominal_atomic_percent": {"Ga": 24.0, "Se": 76.0}, "how_its_cells_were_made": "A learned potential (a NEP) cooled 6 melts of about 100 atoms (starting temperature 1200 K) at 0.7 K/ps, under 0.3 GPa, and another, PET-MAD, annealed them. VASP, in r²SCAN+rVV10 without spin, then relaxed each glass's atoms and volume at 0 K. The melts were cooled under a load, which was chosen to bring six trial glasses near their measured densities. So fast a quench leaves more disorder than a real glass has, and the composition may really crystallise or unmix.", "cell": "Number 4 of 6. One cell's values scatter about the glass's.", "atoms_in_the_cell": {"Ga": 24, "Se": 76}, "structure": {"method": "A learned potential's quench, last relaxed in r²SCAN+rVV10 by our DFT code.", "cubic_cell_side_angstrom": 14.273, "positions_angstrom": {"Ga": [[12.4, 5.8, 2.3], [7.28, 7.61, 3.44], [13.02, 11.8, 4.72], [13.09, 0.35, 3.18], [1.77, 12.02, 12.17], [5.97, 10.39, 2.5], [13.26, 3.14, 10.17], [13.53, 8.41, 14.18], [9.68, 11.22, 13.07], [9.75, 9.12, 2.02], [1.72, 6.38, 1.24], [9.09, 4.95, 2.73], [1.45, 13.06, 5.75], [0.09, 14.1, 9.8], [12.92, 11.78, 12.16], [11.06, 2.47, 0.7], [3.82, 2.59, 0.58], [0.13, 8.86, 3.51], [2.81, 9.95, 0.72], [0.58, 2.94, 1.62], [1.6, 1.53, 12.44], [7.38, 2.52, 0.71], [10.43, 13.14, 2.05], [3.58, 7.98, 3.97]], "Se": [[12.22, 4.87, 11.57], [4.53, 11.47, 9.44], [9.08, 5.79, 0.43], [3.67, 7.76, 1.51], [12.93, 6.63, 7.71], [2.32, 3.74, 11.93], [5.01, 6.2, 6.69], [10.53, 9.04, 7.63], [5.66, 9.07, 4.57], [6.99, 5.55, 10.29], [7.05, 4.75, 14.03], [13.7, 1.46, 6.26], [7.73, 0.91, 5.03], [3.45, 5.78, 4.99], [9.21, 8.11, 9.3], [6.94, 5.31, 3.67], [12.58, 0.26, 8.13], [5.54, 2.39, 7.36], [3.37, 7.84, 9.75], [0.27, 6.43, 3.25], [0.2, 11.74, 10.25], [0.39, 9.99, 1.36], [4.5, 3.18, 12.66], [9.1, 14.17, 8.88], [11.22, 13.5, 4.35], [0.14, 8.43, 8.0], [7.15, 13.05, 5.58], [13.94, 11.99, 6.91], [8.07, 13.45, 1.81], [10.55, 5.15, 9.98], [9.33, 8.51, 4.25], [10.91, 11.0, 1.01], [3.07, 14.07, 11.52], [5.53, 1.51, 1.78], [9.33, 10.92, 6.88], [5.64, 2.0, 5.02], [0.94, 3.93, 9.01], [7.92, 6.25, 8.3], [3.68, 12.18, 5.95], [6.7, 9.61, 11.83], [12.09, 0.25, 0.91], [2.96, 10.04, 12.62], [13.73, 2.56, 3.69], [0.57, 12.92, 3.41], [10.21, 9.03, 12.18], [6.57, 10.19, 9.57], [12.33, 9.6, 4.35], [12.92, 4.05, 0.51], [1.93, 9.37, 4.92], [8.23, 1.08, 13.21], [1.07, 7.81, 10.07], [4.13, 11.65, 1.78], [3.34, 10.56, 7.64], [1.8, 1.1, 0.56], [0.65, 6.63, 13.44], [9.81, 11.97, 9.06], [11.0, 5.29, 4.09], [13.6, 1.21, 11.68], [10.15, 2.31, 12.69], [14.24, 4.81, 7.06], [9.25, 2.54, 2.3], [12.57, 9.3, 12.07], [11.47, 2.3, 8.85], [1.7, 1.08, 6.5], [0.14, 12.61, 13.79], [7.0, 0.17, 9.89], [2.6, 4.24, 1.97], [11.48, 7.53, 0.91], [3.95, 5.76, 8.72], [8.89, 4.86, 11.66], [7.31, 11.54, 13.06], [5.48, 0.13, 8.11], [10.88, 12.9, 11.91], [7.35, 8.77, 1.21], [2.33, 0.37, 9.22], [7.84, 11.79, 3.45]]}}, "density": {"method": "The volume that VASP's r²SCAN+rVV10 gave after the learned potential's quench.", "known_error": "It was about 4% under the measured density in 32 chalcogenide glasses and films.", "g_per_cm3": 4.38}, "thermal_conductivity": {"method": "Calculated by the harmonic theory of Allen and Feldman, in r²SCAN+rVV10 without spin, by our plane-wave PAW DFT code. That relaxed the cell's atoms again at its volume, to 0.003 eV/Å, and found its force constants by perturbation theory, at 420 eV and Γ. They were interpolated to 4×4×4 wavevectors. The long-ranged forces of the Born charges are left out in this cell, where the filled and empty levels at that k-point, which may be a defect's, lie within 0.5 eV, and the levels there are smeared by 0.05 eV. A mode's diffusivity sums its couplings to the others by the heat flux, and we gave that sum's delta function a Gaussian's standard deviation of 0.39 meV, which is four spacings of the lower half of the modes. The modes have Bose–Einstein statistics, and the structure is frozen at every temperature. Anharmonicity, the long free paths of sound waves, any electrons' heat and a film's interfaces are left out.", "known_error": "It usually reads low, and it failed its check on changes. For about 35 chalcogenide glasses and films at room temperature, it gave a median of about 0.75 of the measured value, and 0.6 to 1.15 for eight in ten. Most bulk selenides read about 0.7, as did Ge₂Sb₂Te₅, the best-measured film, while one laboratory's films and two Te-rich glasses mostly read high. It followed the changes among bulk Ge–Ga–Se glasses, but among like tellurides it did worse than assuming none. Other temperatures are unchecked, and many such glasses soften or crystallise below 600 K.", "at_300_k_w_per_m_k": 0.152, "along_x_y_and_z_at_300_k_w_per_m_k": [0.18, 0.15, 0.127], "by_temperature_w_per_m_k": {"100 K": 0.135, "150 K": 0.145, "200 K": 0.149, "250 K": 0.151, "300 K": 0.152, "400 K": 0.153, "500 K": 0.154, "600 K": 0.154}}, "run_times": ["r²SCAN+rVV10 relaxation, perturbation theory and Allen–Feldman sums in our DFT code (100 atoms): 4,701 s on 16 vCPUs (AMD EPYC)."]}